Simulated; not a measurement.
{"material": "amorphous SiO₂/largely crystalline HfO₂ with an oxide layer of Tm, at 3.6×10¹⁴ cations/cm²", "family": "thinner and thicker dipole layers between amorphous silica and largely crystalline hafnia", "design": {"dopant": "Tm", "codopant": null, "share": 50, "cations": 4}, "added_cations_1e14_per_cm2": {"Tm": 3.63}, "method": "Learned potentials made this structure. NEP89 quenched the two films, and PET-MAD relaxed them, and then, with every mass set to 25 u, melted the middle of the stack at 5000 K, held it at 3200 K for 4.5 ps, cooled it to 1400 K in 9 ps and then to 100 K, and relaxed it. r²SCAN in our DFT code at 500 eV (PAW, Γ point, dipole correction) then relaxed it for up to 12 steps, towards 0.12 eV/Å. Atoms tagged 0 stayed where the potentials put them, and those tagged 2 moved as one body. The undoped stacks' and crystalline oxides' values were calculated beforehand in our DFT code, with the same PAW files. A threshold shift is the vacuum step of a blank, which is the same stack with a layer of HfO₂, less this stack's. The learned potential is poor for open 4f shells, so it melted Lu in place of Tm, and only the DFT relaxation tells the two apart. There Tm is trivalent, with its 4f electrons held in the core, so their levels are left out of the gap. The blank's layer has as many cations as this one. What HSE06 adds to the blank is taken from a blank with eight. No cell was tested for whether bonds still join the silica to the hafnia.", "check_against_measurements": "At this dose the method failed its check. With La, Al and Y, mean shifts from the blank were 0.165 V off, where predicting no shift gives 0.166, though the three came out in the measured order. From the stack with no layer, which wasn't the check's zero, they were 0.05 V off. The measured values were interpolated or scaled from other doses, and the other elements and quantities are unchecked at this one. No measured shift was compared for Tm.", "limits": "There is no silicon channel, gate metal or fixed charge, and the layer was put at the interface by hand. The potentials have no explicit long-range electrostatics. PET-MAD's energies favour large dipoles more than r²SCAN's do, so it probably exaggerates differences between layers. The slab's free faces can set its gap. The melt's height is fixed by an assumed volume for each oxide, which the added thickness mostly repeats.", "note": "This is one small glass. Its step scatters from glass to glass by 0.6 to 1.2 V, depending on the layer, so only the mean of many is a prediction. A state's shares are as our DFT code divides it among the atoms, and another division would give other shares.", "caution": "Some of these results are doubtful; see the notes after them.", "zero_of_the_shifts": "The blank only adds HfO₂ to HfO₂, which should shift nothing, yet its vacuum step lies 0.21 ± 0.05 V from that of the stack with no layer, for an unknown cause. So the zero of these shifts is unsure by about that much, and those from the blank were mostly more negative than the measured ones. This layer's mean shift is negative from the blank and positive from the stack with no layer, so the calculation doesn't show which way it moves a threshold.", "threshold_shift_of_all_cells_V": {"mean": -0.012, "standard_error": 0.068, "cells": 128, "mean_from_the_stack_with_no_layer": 0.201}, "r2SCAN": {"vacuum_step_hafnia_less_silica_eV": -1.361, "slab_gap_eV": 4.552, "highest_filled_state_shares": {"O": 0.95, "Si": 0.0, "Hf": 0.05, "Tm": 0.0}, "lowest_empty_state_shares": {"O": 0.41, "Si": 0.0, "Hf": 0.58, "Tm": 0.01}, "threshold_shift_V": 0.676, "largest_force_left_eV_per_angstrom": 0.112, "dopants": {"Tm": {"effective_coordination_number": 5.08, "oxygen_bond_angstrom": 2.202, "share_of_its_oxygens_on_Si": 0.45, "share_of_its_oxygens_on_Hf": 0.7}}, "Si_O_Si_bridges": 42, "oxygens_on_one_Si": 12, "O_O_bonds": 0}, "structure_from_the_learned_potentials": {"cell_angstrom": [10.5, 10.5, 28.0], "elements": "O O O Si O Si Si Si O O O O O O Si O Si Si O O O O O O Si O Si O O Si Si Si O Si O O O Si Si O O O O O O O O Si O O O Si O Si O O O O O O Si O Si O Si O Si O Si O Si O O O O O O O Hf O O O O O O Hf Hf Hf O Hf O Hf O O Hf O O O O O O O O O O Hf O O Hf O O O O Hf O Hf Hf O O O O Hf O Hf O O Hf O O O Hf Hf O O Hf Hf Hf Hf O Hf Hf O O Hf Tm Tm O Tm O O O O O Tm", "tags": "1010001111111110011110001100010101011111001110111010111000000010011100001121121121221222111112221212112112221122111122222121122111112122222122211111111111", "positions_angstrom": [[3.826, 6.296, 10.486], [4.009, 0.845, 5.856], [1.176, 3.474, 12.762], [4.506, 9.771, 5.971], [3.148, 3.468, 6.323], [2.521, 4.906, 6.92], [2.729, 5.259, 9.874], [8.25, 3.076, 8.917], [3.939, 2.484, 17.074], [9.075, 6.33, 11.143], [7.11, 0.218, 14.449], [0.068, 9.206, 13.932], [1.22, 5.742, 10.324], [7.617, 8.439, 12.135], [5.093, 3.359, 13.566], [4.399, 2.02, 8.216], [7.486, 9.611, 6.162], [5.451, 3.005, 8.998], [3.835, 4.057, 12.816], [2.754, 3.751, 10.483], [7.51, 0.588, 11.578], [7.993, 0.663, 6.021], [10.472, 0.589, 6.405], [8.596, 8.468, 5.748], [3.28, 1.096, 13.652], [6.437, 6.295, 11.152], [9.773, 7.464, 6.304], [3.448, 8.718, 5.26], [9.188, 4.302, 8.433], [2.6, 3.268, 12.04], [3.411, 1.947, 6.918], [7.733, 6.74, 12.009], [0.634, 7.739, 5.414], [7.626, 1.474, 15.26], [2.069, 1.305, 7.577], [4.504, 2.011, 14.285], [0.457, 6.754, 12.79], [7.461, 9.591, 10.908], [0.183, 6.68, 11.189], [6.824, 3.089, 8.134], [2.666, 6.396, 6.212], [0.243, 10.16, 8.801], [8.648, 9.186, 9.885], [5.668, 2.041, 10.279], [7.922, 2.873, 14.498], [9.349, 5.873, 6.231], [6.088, 9.615, 10.019], [0.392, 7.578, 14.193], [0.386, 8.099, 10.433], [8.902, 1.745, 8.299], [3.002, 1.68, 12.15], [9.834, 4.478, 6.945], [5.437, 4.59, 9.475], [6.904, 2.094, 11.305], [8.084, 2.957, 10.535], [1.863, 9.152, 7.1], [10.144, 7.732, 7.881], [6.03, 9.548, 5.389], [9.42, 3.087, 6.139], [0.948, 4.583, 7.094], [9.185, 1.55, 6.699], [3.348, 5.159, 8.277], [5.369, 6.168, 9.944], [7.209, 9.273, 7.725], [2.166, 7.961, 5.985], [6.3, 2.913, 12.557], [10.064, 8.76, 9.211], [9.623, 7.329, 15.276], [1.078, 0.036, 7.461], [4.611, 9.432, 7.568], [5.838, 8.989, 8.523], [5.655, 7.423, 8.912], [8.756, 9.397, 16.952], [3.445, 9.541, 16.878], [1.797, 4.306, 22.688], [5.645, 4.348, 14.742], [5.885, 7.746, 19.087], [4.236, 0.797, 22.738], [9.929, 0.834, 17.54], [9.105, 2.821, 17.989], [1.832, 2.559, 20.731], [8.397, 0.67, 18.816], [1.796, 0.806, 22.684], [7.048, 7.8, 22.689], [0.753, 9.68, 17.049], [5.673, 4.3, 21.215], [0.425, 4.303, 21.212], [8.342, 6.049, 22.312], [0.884, 6.086, 17.178], [7.216, 2.546, 18.502], [0.947, 2.532, 16.956], [2.259, 6.038, 18.62], [6.165, 6.517, 16.855], [4.238, 4.299, 22.739], [5.673, 0.798, 21.216], [9.486, 0.802, 22.74], [3.317, 4.314, 18.705], [1.834, 9.551, 20.73], [1.885, 1.302, 14.545], [9.489, 4.301, 22.738], [8.406, 7.768, 18.831], [8.921, 5.794, 17.567], [9.805, 2.554, 20.922], [0.813, 4.266, 19.085], [3.252, 0.735, 18.773], [8.34, 9.549, 22.314], [9.81, 9.554, 20.925], [4.557, 2.549, 20.925], [7.343, 9.464, 18.584], [7.095, 4.162, 16.973], [7.083, 6.052, 20.729], [9.808, 6.051, 20.919], [3.227, 7.881, 18.884], [7.724, 4.76, 15.09], [3.602, 6.195, 17.004], [10.314, 4.324, 17.291], [8.339, 2.551, 22.315], [4.558, 9.548, 20.922], [7.084, 9.545, 20.732], [7.048, 4.303, 22.685], [1.798, 7.8, 22.682], [4.745, 0.674, 17.322], [1.834, 6.048, 20.726], [9.927, 7.634, 17.432], [9.793, 4.343, 15.332], [4.558, 6.049, 20.922], [0.422, 0.804, 21.215], [0.734, 0.816, 19.089], [5.971, 9.463, 17.105], [6.084, 4.29, 19.098], [2.054, 9.563, 18.632], [2.306, 2.583, 18.57], [9.49, 7.799, 22.735], [5.879, 0.887, 19.003], [0.425, 7.8, 21.21], [5.676, 7.798, 21.215], [3.089, 6.048, 22.311], [3.088, 2.55, 22.314], [4.238, 7.798, 22.739], [7.168, 6.047, 18.525], [3.09, 9.547, 22.313], [7.082, 2.549, 20.732], [7.045, 0.8, 22.685], [4.667, 7.846, 17.421], [4.843, 4.458, 16.927], [8.618, 9.317, 14.767], [1.788, 7.547, 14.942], [2.028, 9.599, 15.132], [6.716, 1.612, 16.645], [0.666, 7.888, 19.05], [7.735, 6.069, 13.488], [9.281, 1.071, 15.531], [3.605, 10.059, 13.841], [0.22, 2.632, 14.399]]}, "structure_after_r2SCAN": {"cell_angstrom": [10.5, 10.5, 28.0], "elements": "O O O Si O Si Si Si O O O O O O Si O Si Si O O O O O O Si O Si O O Si Si Si O Si O O O Si Si O O O O O O O O Si O O O Si O Si O O O O O O Si O Si O Si O Si O Si O Si O O O O O O O Hf O O O O O O Hf Hf Hf O Hf O Hf O O Hf O O O O O O O O O O Hf O O Hf O O O O Hf O Hf Hf O O O O Hf O Hf O O Hf O O O Hf Hf O O Hf Hf Hf Hf O Hf Hf O O Hf Tm Tm O Tm O O O O O Tm", "tags": "1010001111111110011110001100010101011111001110111010111000000010011100001121121121221222111112221212112112221122111122222121122111112122222122211111111111", "positions_angstrom": [[3.884, 6.298, 10.498], [4.009, 0.845, 5.856], [1.631, 3.437, 12.71], [4.506, 9.771, 5.971], [3.148, 3.468, 6.323], [2.521, 4.906, 6.92], [2.825, 5.242, 9.858], [8.25, 3.085, 8.868], [4.624, 2.49, 16.863], [9.16, 6.327, 10.978], [7.72, 0.23, 14.218], [0.424, 9.022, 13.806], [1.281, 5.645, 10.199], [7.731, 8.431, 12.071], [5.481, 3.273, 13.555], [4.399, 2.02, 8.216], [7.486, 9.611, 6.162], [5.47, 3.012, 8.981], [4.254, 4.006, 12.79], [3.029, 3.746, 10.448], [7.68, 0.564, 11.424], [7.993, 0.663, 6.021], [10.472, 0.589, 6.405], [8.596, 8.468, 5.748], [3.745, 0.964, 13.454], [6.524, 6.286, 11.13], [9.773, 7.464, 6.304], [3.448, 8.718, 5.26], [9.188, 4.302, 8.433], [3.034, 3.23, 11.986], [3.411, 1.947, 6.918], [7.865, 6.754, 11.897], [0.634, 7.739, 5.414], [8.283, 1.476, 15.005], [2.069, 1.305, 7.577], [4.885, 1.894, 14.221], [0.59, 6.577, 12.638], [7.527, 9.559, 10.841], [0.274, 6.609, 11.054], [6.826, 3.081, 8.084], [2.666, 6.396, 6.212], [0.243, 10.16, 8.801], [8.678, 9.082, 9.822], [5.757, 2.074, 10.27], [8.59, 2.858, 14.21], [9.349, 5.873, 6.231], [6.116, 9.604, 10.018], [0.752, 7.399, 14.021], [0.502, 8.064, 10.374], [8.902, 1.745, 8.299], [3.47, 1.654, 12.009], [9.834, 4.478, 6.945], [5.493, 4.61, 9.43], [7.062, 2.054, 11.215], [8.171, 2.991, 10.473], [1.863, 9.152, 7.1], [10.144, 7.732, 7.881], [6.03, 9.548, 5.389], [9.42, 3.087, 6.139], [0.948, 4.583, 7.094], [9.185, 1.55, 6.699], [3.348, 5.159, 8.277], [5.422, 6.169, 9.946], [7.209, 9.273, 7.725], [2.166, 7.961, 5.985], [6.651, 2.81, 12.554], [10.12, 8.734, 9.198], [10.068, 7.131, 15.19], [1.078, 0.036, 7.461], [4.611, 9.432, 7.568], [5.838, 8.989, 8.523], [5.655, 7.423, 8.912], [9.441, 9.371, 16.714], [4.133, 9.51, 16.566], [2.593, 4.299, 22.423], [6.182, 4.215, 14.671], [6.623, 7.766, 18.817], [5.032, 0.79, 22.473], [10.64, 0.784, 17.288], [9.843, 2.776, 17.743], [2.628, 2.552, 20.467], [9.136, 0.65, 18.57], [2.592, 0.798, 22.42], [7.844, 7.793, 22.424], [1.438, 9.574, 16.82], [6.469, 4.293, 20.95], [1.221, 4.295, 20.948], [9.138, 6.042, 22.048], [1.607, 6.073, 16.925], [7.968, 2.53, 18.251], [1.65, 2.538, 16.644], [2.991, 6.042, 18.354], [6.939, 6.537, 16.591], [5.034, 4.292, 22.474], [6.469, 0.791, 20.951], [10.282, 0.794, 22.476], [4.047, 4.318, 18.477], [2.63, 9.543, 20.466], [2.338, 1.05, 14.327], [10.285, 4.294, 22.474], [9.128, 7.808, 18.614], [9.741, 5.729, 17.674], [10.601, 2.546, 20.658], [1.582, 4.228, 18.824], [4.003, 0.704, 18.495], [9.136, 9.541, 22.049], [10.606, 9.547, 20.66], [5.352, 2.541, 20.66], [8.041, 9.479, 18.311], [7.86, 4.196, 16.742], [7.879, 6.044, 20.465], [10.604, 6.044, 20.654], [3.991, 7.884, 18.62], [8.331, 4.729, 14.856], [4.338, 6.2, 16.749], [11.025, 4.319, 17.068], [9.134, 2.543, 22.051], [5.354, 9.54, 20.658], [7.88, 9.538, 20.467], [7.844, 4.296, 22.421], [2.594, 7.792, 22.417], [5.437, 0.677, 17.021], [2.63, 6.04, 20.462], [10.635, 7.612, 17.254], [10.364, 4.372, 15.166], [5.354, 6.041, 20.658], [1.218, 0.797, 20.95], [1.498, 0.814, 18.801], [6.694, 9.465, 16.782], [6.821, 4.282, 18.842], [2.806, 9.543, 18.358], [3.028, 2.573, 18.296], [10.286, 7.792, 22.47], [6.624, 0.856, 18.714], [1.221, 7.793, 20.946], [6.472, 7.791, 20.951], [3.885, 6.041, 22.046], [3.884, 2.543, 22.049], [5.034, 7.791, 22.474], [7.909, 6.054, 18.303], [3.886, 9.54, 22.048], [7.878, 2.542, 20.468], [7.841, 0.792, 22.421], [5.406, 7.847, 17.143], [5.562, 4.449, 16.799], [8.952, 9.088, 14.594], [2.22, 7.343, 14.604], [2.593, 9.377, 14.852], [7.375, 1.659, 16.387], [1.443, 7.85, 18.812], [8.031, 6.157, 13.39], [9.881, 1.065, 15.355], [4.137, 9.934, 13.531], [0.776, 2.552, 14.346]]}, "notes_on_the_results": {"known_limit": "Where our DFT code holds a lanthanide's 4f shell in the core, it uses pslibrary's PAW files with an added f projector. That projector was set by agreement with VASP, so a repeat in VASP isn't wholly independent. "}, "run_times": ["melt and quench of 2 cells with the learned potential PET-MAD, 64 runs (154 atoms): 1,906 to 5,126 s each on 4 vCPUs (AMD EPYC, Intel Xeon).", "r²SCAN relaxation in our DFT code, 128 runs (154 atoms): 114 to 823 s each on 16 vCPUs (AMD EPYC, Intel Xeon).", "HSE06 single point in our DFT code, 4 runs (154 atoms): 477 to 564 s each on 16 vCPUs (AMD EPYC)."]}